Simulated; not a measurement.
{"formula": "V3As2", "space_group": "P4/m", "property": "pair of antisites", "of": {"defect": "As and V on each other's sites", "charge": 0}, "method": {"name": "r²SCAN supercell, relaxed in a fixed cell", "program": "dft", "known_error": "It wasn't checked against measurement; in our tests larger cells changed it by up to 0.52 eV, and may change it by more where the two atoms aren't neighbours or leave their sites."}, "notes": ["Two nearby atoms of unlike elements, from among As and V, were exchanged in a ferrimagnetic supercell of 60 atoms that repeats every 9.5 Å, and all atoms were relaxed in the fixed cell.", "An element's sites are numbered in the order in which the structure lists them.", "The remaining notes are on the crystal's structure and ground state.", "r²SCAN can give a metal moments that are too large, or that the real one lacks, and can choose the wrong order.", "r²SCAN's large moments on V made several metals' volumes over 5% too large in our tests."], "values": {"energy_to_exchange_two_nearby_atoms_eV": 4.21}, "structure": {"cell": {"a": 9.531, "c": 3.319}, "sites": [["V", "1a", 0, 0, 0], ["V", "1d", 0.5, 0.5, 0.5], ["V", "2e", 0, 0.5, 0], ["V", "4j", 0.3146, 0.3736, 0], ["V", "4k", 0.1022, 0.7893, 0.5], ["As", "4j", 0.0875, 0.2546, 0], ["As", "4k", 0.217, 0.548, 0.5]], "relaxed_in": "r²SCAN", "starting_structure": "a measured one from the Crystallography Open Database"}, "ground_state": {"method": "r²SCAN", "program": "dft", "energy_above_hull_meV_per_atom": 1, "magnetic_order": "ferrimagnetic"}, "notes_on_the_results": {"notes": ["The cheapest pair that stays exchanged is As2–V2 (2.74 Å), whose exchange takes 4.21 eV.", "The mean distance to the atoms that were nearest to each site goes from 2.61 to 2.59 Å with V on As2's site (1 As and 7 V, which end at 2.51 to 2.73 Å) and from 2.72 to 2.73 Å with As on V2's site (9 V and 3 As, which end at 2.57 to 3.01 Å).", "The exchanged atoms' moments: V −1.3 μB, against −1.2 on its own site. Each is counted in a sphere whose size follows the atom's shortest bond, so part of a change can come from that. It changes the crystal's net moment by +0.30 μB.", "A learned potential (PET-OMat) gave DFT its first guesses, and found no other low minimum by pushing the atoms around this pair, leaving aside any in which it goes back. Also relaxed: As2–V3 (2.69 Å), 0.39 eV higher; As2–V4 (2.53 Å), 0.42 eV higher; As1–V2 (4.87 Å), 0.99 eV higher; As1–V3 (2.48 Å), 1.04 eV higher; As2–V4 (5.33 Å), 1.69 eV higher; As2–V4 (5.36 Å), 1.77 eV higher; As2–V4 (4.79 Å), 1.87 eV higher; As2–V4 (4.82 Å), 2.01 eV higher; another As2–V4 (4.82 Å), 2.01 eV higher; As1–V5 (5.31 Å), 2.43 eV higher; As1–V5 (4.74 Å) from its first guess, 2.49 eV higher; As1–V5 (4.73 Å) from its first guess, 2.52 eV higher; and 2 more. Part of that comparison is only on the relaxation's coarser k-points. As2–V4 (2.59 Å) and As1–V5 (2.49 Å) don't count, since on relaxing one of the two atoms goes back to its own site. Further pairs were relaxed only with that potential, which puts As1–V4 (2.44 Å), As1–V1 (2.57 Å), As2–V5 (2.55 Å) and As2–V1 (5.06 Å) higher, though it can misrank them."]}, "run_times": {"this_property": ["The learned potential PET-OMat, relaxations of a supercell with an antisite pair, 2 runs (60 atoms): 32 s (8 defect positions) and 60 s (11 defect positions) on 16 vCPUs.", "r²SCAN relaxation in a fixed cell, 19 runs (60 atoms, 3×3×3 k-mesh, spin-polarised): from 2.7 min (4 steps) to 26 min (24 steps) on 16 vCPUs (AMD EPYC), summing to 2.4 h.", "r²SCAN single point, 29 runs (spin-polarised): from 12 s (20 atoms, 81 k-points) to 7.8 min (60 atoms, 144 k-points) on 16 vCPUs, summing to 90 min.", "Together these used 63 vCPU-hours.", "Its runs, timed or not, include those on the perfect crystal."]}}